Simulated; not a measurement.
{"formula": "C7H7LiO4", "space_group": "P2_1/c", "property": "electric field gradients and quadrupole couplings", "method": {"name": "r²SCAN+rVV10", "program": "dft", "known_error": "In our tests on 74 crystals, 83 quadrupole couplings of various elements lay typically 10% from the measured ones, and within 25% four times in five, though small ones can be far off."}, "notes": ["The gradients are for atoms at rest. Vzz is the tensor's principal value of largest size. A coupling is the size of eQVzz/h, for the isotope's tabulated quadrupole moment Q (Stone, IAEA, INDC(NDS)-0833, 2021). A site's number counts its element's sites in the structure's order.", "Our tests had no ²H. Where water or a CH₃, NH₃ or NH₄ group turns, a measured coupling is an average, and can be far smaller.", "The remaining notes are on the crystal's structure and ground state.", "The gap in r²SCAN+rVV10 is typically 20 to 30% too narrow, by our tests."], "caution": "Some of these results are doubtful; see the notes after them.", "values": {"sites": {"Li": {"Vzz_1e21_V_per_m2": 0.073, "asymmetry": 0.67, "Vzz_axis": "at 79° to its shortest bond (to O)", "isotope": "7Li", "quadrupole_coupling_size_MHz": 0.07, "highest_NQR_line_MHz": 0.038}, "H1": {"Vzz_1e21_V_per_m2": 3.0, "asymmetry": 0.11, "isotope": "2H", "quadrupole_coupling_size_MHz": 0.207, "highest_NQR_line_MHz": 0.161}, "H2": {"Vzz_1e21_V_per_m2": 3.5, "asymmetry": 0.11, "isotope": "2H", "quadrupole_coupling_size_MHz": 0.242, "highest_NQR_line_MHz": 0.188}, "H3": {"Vzz_1e21_V_per_m2": 2.21, "asymmetry": 0.23, "isotope": "2H", "quadrupole_coupling_size_MHz": 0.153, "highest_NQR_line_MHz": 0.123}, "H4": {"Vzz_1e21_V_per_m2": 2.85, "asymmetry": 0.04, "isotope": "2H", "quadrupole_coupling_size_MHz": 0.197, "highest_NQR_line_MHz": 0.15}, "H5": {"Vzz_1e21_V_per_m2": 2.89, "asymmetry": 0.06, "isotope": "2H", "quadrupole_coupling_size_MHz": 0.199, "highest_NQR_line_MHz": 0.153}, "H6": {"Vzz_1e21_V_per_m2": 2.95, "asymmetry": 0.08, "isotope": "2H", "quadrupole_coupling_size_MHz": 0.204, "highest_NQR_line_MHz": 0.157}, "H7": {"Vzz_1e21_V_per_m2": 2.89, "asymmetry": 0.06, "isotope": "2H", "quadrupole_coupling_size_MHz": 0.2, "highest_NQR_line_MHz": 0.153}, "C1": {"Vzz_1e21_V_per_m2": 3.7, "asymmetry": 0.43}, "C2": {"Vzz_1e21_V_per_m2": 1.27, "asymmetry": 0.73}, "C3": {"Vzz_1e21_V_per_m2": -3.58, "asymmetry": 0.15}, "C4": {"Vzz_1e21_V_per_m2": 3.26, "asymmetry": 0.19}, "C5": {"Vzz_1e21_V_per_m2": 1.9, "asymmetry": 0.4}, "C6": {"Vzz_1e21_V_per_m2": 2.33, "asymmetry": 0.16}, "C7": {"Vzz_1e21_V_per_m2": 3.43, "asymmetry": 0.06}, "O1": {"Vzz_1e21_V_per_m2": -12.3, "asymmetry": 0.87, "isotope": "17O", "quadrupole_coupling_size_MHz": 7.64, "highest_NQR_line_MHz": 2.06}, "O2": {"Vzz_1e21_V_per_m2": -12.4, "asymmetry": 0.67, "isotope": "17O", "quadrupole_coupling_size_MHz": 7.68, "highest_NQR_line_MHz": 2.14}, "O3": {"Vzz_1e21_V_per_m2": -11.2, "asymmetry": 0.85, "isotope": "17O", "quadrupole_coupling_size_MHz": 6.95, "highest_NQR_line_MHz": 1.89}, "O4": {"Vzz_1e21_V_per_m2": 13.3, "asymmetry": 0.59, "isotope": "17O", "quadrupole_coupling_size_MHz": 8.21, "highest_NQR_line_MHz": 2.32}}}, "structure": {"cell": {"a": 12.871, "b": 4.673, "c": 12.708, "beta": 109.86}, "sites": [["Li", "4e", 0.0037, 0.0501, 0.3523], ["H", "4e", 0.0959, -0.0215, 0.8491], ["H", "4e", 0.142, 0.2192, 0.7897], ["H", "4e", 0.1816, 0.6048, 0.7142], ["H", "4e", 0.2864, 0.5833, 0.4201], ["H", "4e", 0.3888, 0.0628, 0.7808], ["H", "4e", 0.4401, 0.2303, 0.4696], ["H", "4e", 0.488, -0.034, 0.6497], ["C", "4e", 0.1549, 0.7183, 0.5386], ["C", "4e", 0.2509, 0.5212, 0.5711], ["C", "4e", 0.2837, 0.118, 0.1757], ["C", "4e", 0.309, 0.0347, 0.9982], ["C", "4e", 0.3673, 0.177, 0.7019], ["C", "4e", 0.3949, 0.2298, 0.0261], ["C", "4e", 0.4224, 0.1235, 0.6274], ["O", "4e", 0.0737, 0.1379, 0.7946], ["O", "4e", 0.1136, 0.7035, 0.938], ["O", "4e", 0.1165, 0.7061, 0.1145], ["O", "4e", 0.2353, 0.0538, 0.2519]], "relaxed_in": "r²SCAN+rVV10", "starting_structure": "a measured one from the Crystallography Open Database"}, "ground_state": {"method": "r²SCAN+rVV10", "program": "dft", "energy_above_hull_meV_per_atom": 133, "magnetic_order": "none"}, "notes_on_the_results": {"notes": ["Where the asymmetry is near 1, Vzz's sign and axis say little."]}, "run_times": {"this_property": ["r²SCAN+rVV10 single point with electric field gradients (76 atoms, 60 k-points): 25 s on 16 vCPUs (AMD EPYC)."]}}